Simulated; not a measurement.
{"formula": "C12H9ClN2O4", "space_group": "P-1", "property": "refractive index and optical absorption", "method": {"name": "r²SCAN+rVV10 by independent particles, moved to HSE06's gap, without excitons, local fields, phonons or spin–orbit coupling", "program": "dft", "known_error": "In our tests on three crystals of molecules or rare-gas atoms the refractive index was 6 to 9% too high, partly because their relaxed cells are denser than the measured ones."}, "notes": ["Local fields, which are strong in a molecule or a molecular ion, would lower the index most along its bonds, and can halve the birefringence, though they hardly changed a carbonate's.", "The onsets rest on HSE06's gap, which is too narrow in such crystals, and leave out excitons, which lower a real edge and so take back much of that error, or reverse it. In our two tests, that gap lay 0.3 and 0.4 eV above the measured edge of absorption.", "Coordinates of k are in the reciprocal axes of the conventional cell."], "caution": "The crystal's structure or ground state is in some doubt; see the notes after the results.", "values": {"refractive_index_at_long_wavelengths": 1.96, "electronic_permittivity": 3.83, "refractive_index_at_589_nm": 2.23, "refractive_index_at_589_nm_by_polarisation": {"at 35° from b": 1.58, "at 31° from c": 2.17, "at 31° from a": 2.76}, "birefringence_at_long_wavelengths": 0.809, "birefringence_at_589_nm": 1.185, "abbe_number": null, "onset_of_direct_absorption_at_1_per_μm_eV": 2.18, "onset_above_band_gap_eV": 0.13, "onset_of_direct_absorption_at_10_per_μm_eV": 2.99, "direct_absorption_at_589_nm_per_μm": 0, "efficiency_of_an_ideal_solar_cell_0.5_μm_thick_by_direct_absorption_percent": 17.6}, "structure": {"cell": {"a": 6.814, "b": 7.717, "c": 11.088, "alpha": 81.92, "beta": 78.97, "gamma": 77.07}, "sites": [["C", "2i", 0.0015, 0.144, 0.2708], ["C", "2i", 0.0589, 0.2167, 0.4676], ["C", "2i", 0.0702, 0.7606, 0.6219], ["C", "2i", 0.1948, 0.0303, 0.2546], ["C", "2i", 0.2456, 0.1044, 0.4508], ["C", "2i", 0.3117, 0.7271, 0.7986], ["C", "2i", 0.3136, 0.0109, 0.3443], ["C", "2i", 0.3102, 0.5035, 0.2389], ["C", "2i", 0.374, 0.6339, 0.6894], ["C", "2i", 0.3726, 0.4076, 0.1332], ["C", "2i", 0.4412, 0.7065, 0.8862], ["C", "2i", 0.4324, 0.4831, 0.3263], ["H", "2i", 0.0062, 0.2894, 0.5483], ["H", "2i", 0.0747, 0.8984, 0.8906], ["H", "2i", 0.1621, 0.5926, 0.2502], ["H", "2i", 0.2477, 0.961, 0.1723], ["H", "2i", 0.2703, 0.4256, 0.0666], ["H", "2i", 0.3423, 0.088, 0.5203], ["H", "2i", 0.3939, 0.7803, 0.9665], ["H", "2i", 0.3866, 0.5516, 0.4093], ["H", "2i", 0.4628, 0.9229, 0.3319], ["O", "2i", -0.0006, 0.165, 0.9229], ["O", "2i", 0.1291, 0.4305, 0.8798], ["O", "2i", 0.2, 0.2258, 0.729], ["O", "2i", 0.3539, 0.1504, 0.9091], ["N", "2i", 0.1248, 0.8328, 0.8126], ["N", "2i", 0.2544, 0.6532, 0.6045], ["Cl", "2i", 0.1731, 0.2442, 0.8599]], "relaxed_in": "r²SCAN+rVV10", "starting_structure": "a measured one from the Crystallography Open Database"}, "ground_state": {"method": "r²SCAN+rVV10", "program": "dft", "energy_above_hull_meV_per_atom": 531, "magnetic_order": "none"}, "notes_on_the_results": {"notes": ["Every transition is moved up by 0.60 eV, which makes the least direct gap 2.11 eV, as in HSE06. The band gap in HSE06 is 2.05 eV, and without phonons nothing is absorbed between the two.", "The transition across r²SCAN+rVV10's least direct gap, at the zone-boundary point k = (0, 0.5, 0), is forbidden or nearly so: its Kane energy 2|p|²/m is under 0.01 eV. The first transition at that point whose mean Kane energy is 1 eV or more lies 0.92 eV higher.", "Some polarisation reaches 1 per μm at 2.16 eV, and at 3.05 eV all of them do, a spread of 0.88 eV. The first polarisation lies at 51° from b and the last at 34° from b, 81° apart.", "Up to 9 eV, the mean ε₂, smoothed by 0.1 eV, has 6 peaks, of which the lowest in energy and the most prominent are 0.97 at 2.4 eV, 4.7 at 3.4 eV, 4.5 at 4.8 eV and 2.3 at 5.8 eV.", "The mean index rises by 0.0620 from 656 to 486 nm, for an Abbe number of 19.8, which doesn't count, since the crystal absorbs at or near those wavelengths.", "Sunlight (AM1.5G) offers 13.5 mA/cm² above the band gap of 2.05 eV, of which a film 500 nm thick on a mirror, with no reflection at its front, absorbs 10.9 by direct transitions. With only the radiative loss of a perfect absorber with that gap, a film's efficiency would be 17.6%.", "The remaining notes are on the crystal's structure and ground state.", "The crystal's relaxation moved far from the starting structure.", "Its volume ends 7% smaller than in the measured structure from which it began. The calculation leaves out thermal and zero-point expansion.", "In our tests on crystals of molecules, so narrow a gap in r²SCAN+rVV10 was typically 25 to 40% narrower than HSE06's, which may itself be too narrow."]}, "run_times": {"this_property": ["HSE06 single point with band energies (56 atoms, 24 k-points, bands at 5 k-points): 42 s on 32 vCPUs (Intel Xeon).", "r²SCAN+rVV10 single point with independent-particle optics (56 atoms, 32 k-points, 16-point k-mesh for the optics, 233 bands, k·p interpolation between the k-points): 39 s on 16 vCPUs (AMD EPYC).", "r²SCAN+rVV10 single point with independent-particle optics (56 atoms, 32 k-points, 1 k-point for the optics, 73 empty bands): 18 s on 16 vCPUs (AMD EPYC).", "Together these used 38 vCPU-minutes."]}}